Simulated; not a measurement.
{"formula": "Mn2O2Se", "space_group": "I4/mmm", "property": "magnetic moments under pressure", "method": {"name": "r²SCAN, from cells of slightly less and more volume with the shape and atoms relaxed, at 0 K", "program": "dft", "known_error": "In our tests of r²SCAN on three strongly magnetic metals, the net moment's fall with pressure was within 12% of the measured one in two of them, but three times too small in YFe₂, and in 29 crystals whose d ln m/d ln V was 1 or more, another meta-GGA found no magnetic order in half, and typically differed by a factor of two in the rest."}, "notes": ["r²SCAN can give V, Cr or Mn moments that are too large, or that the real metal lacks, and may then make it far too soft. In one test, on ten metals in which a third or more of the atoms were of those elements and had at least 1 μB, three bulk moduli were 24 to 43% below the measured ones, and the rest within 18%.", "The remaining notes are on the crystal's structure and ground state.", "Without a U, r²SCAN can turn an insulating oxide or halide with moments into a metal.", "r²SCAN can give a metal moments that are too large, or that the real one lacks, and can choose the wrong order.", "r²SCAN's large moments on Mn made several metals' volumes over 5% too large in our tests."], "caution": "The crystal's structure or ground state is in some doubt; see the notes after the results.", "structure": {"cell": {"a": 2.89, "c": 16.137}, "sites": [["Mn", "4e", 0, 0, 0.1692], ["O", "4e", 0, 0, 0.3172], ["Se", "2a", 0, 0, 0]], "relaxed_in": "r²SCAN", "starting_structure": "a calculated one from the Alexandria database"}, "values": {"log_moment_slope_with_log_volume": 0.26, "hydrostatic_bulk_modulus_GPa": 102}, "ground_state": {"method": "r²SCAN", "program": "dft", "energy_above_hull_meV_per_atom": 116, "magnetic_order": "antiferromagnetic"}, "notes_on_the_results": {"notes": ["With 2% less and more volume (steps of 0.02 in ln V), and the shape and atoms relaxed, in the same magnetic order, the pressure changes by +2.16 and −1.91 GPa, which is a bulk modulus of 102 GPa. Each 1% of volume changes a by 0.20% and c by 0.61%.", "The integral of the spin density's size, which is 1.79 μB per atom, changes by −0.52% when squeezed and by +0.51% when stretched, so d ln m/d ln V is 0.26.", "The remaining notes are on the crystal's structure and ground state.", "The crystal's relaxation began in space group P-3m1 with 5 atoms in the primitive cell, and didn't keep that symmetry, though it ended within 0.03 Å of some that it had lacked.", "The pattern of the opposed spins is in doubt, since the order that was lowest in rougher runs seems to lack a change of structure by which the ground state gained.", "Against the structure on which the magnetic orders were first compared, the lowest one's relaxation strains the crystal by up to 40.3% and shifts atoms by up to 0.95 Å."]}, "run_times": {"this_property": ["r²SCAN relaxation in a fixed cell, 6 runs (10 atoms, 630 k-points, spin-polarised): from 12 s to 24 s (both of those: 3 steps) on 16 vCPUs, summing to 1.9 min."]}}